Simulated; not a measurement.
{"formula": "MnSb4S7", "space_group": "C2/m", "property": "infrared spectrum", "method": {"name": "r²SCAN+rVV10, from the harmonic vibrations at Γ and the Born charges, with those charges from Berry phases, and with the electronic permittivity in PBEsol+U (U = 3.9 eV on Mn)", "program": "dft", "known_error": "In our tests of r²SCAN on 200 measured infrared and Raman lines of 41 crystals, half of the frequencies were within 1.6% and nine in ten within 7%, soft ones worst, but no intensity was compared with a measurement; none of those tests was on a magnet."}, "notes": ["By symmetry, the optical modes are 10Ag + 5Bg, seen in Raman spectra alone; and 6Au + 12Bu, seen in infrared spectra alone.", "Only a few kinds of bond are examined in naming a mode's motion, so it may also stretch others.", "The magnetic order has less symmetry than the atoms, and the modes are averaged over its domains, so any splitting that it causes is left out.", "The lines are at their harmonic, transverse frequencies, and a negative one is imaginary. Stability away from Γ wasn't calculated. Intensities are areas, averaged over directions and for a mole of the formula as it's written. A relative one has the largest as 100, and is null where symmetry forbids the line. Brackets give the direction of the field that is absorbed. Only the main shares of the kinetic energy are given.", "The values leave out spin–orbit coupling.", "The remaining notes are on the crystal's structure and ground state.", "A non-collinear magnetic order, of which none was calculated, may be lower.", "Without a U, the gap in r²SCAN+rVV10 of a compound with moments on an open d shell can be several times too narrow.", "With spin–orbit coupling a gap in r²SCAN+rVV10 is usually too narrow, so it needn't be nearer the real one than the gap without.", "r²SCAN+rVV10 can choose the wrong magnetic order, or give one to a crystal that really has none."], "caution": "Some of these results are doubtful; see the notes after them.", "structure": {"cell": {"a": 12.664, "b": 3.867, "c": 11.954, "beta": 104.56}, "sites": [["Mn", "2a", 0, 0, 0], ["Sb", "4i", 0.1232, 0, 0.4339], ["Sb", "4i", 0.3255, 0, 0.1546], ["S", "2d", 0, 0.5, 0.5], ["S", "4i", 0.0314, 0, 0.8047], ["S", "4i", 0.2545, 0, 0.6334], ["S", "4i", 0.3513, 0, 0.9545]], "relaxed_in": "r²SCAN+rVV10", "starting_structure": "a calculated one, made by putting other elements into a structure from the Materials Project or the Crystallography Open Database and relaxing it with the learned potential PET-OMat"}, "values": {"infrared_active_lines": 18, "strongest_line_cm-1": null, "as_calculated_for_the_unstable_structure": {"strongest_line_cm-1": null, "its_intensity_km_per_mol": null, "total_intensity_km_per_mol": 12720, "highest_polar_longitudinal_frequency_cm-1": 331, "lines": [{"frequency_cm-1": -75, "symmetry": "Au (∥ b)", "relative_intensity": 100, "raman_active": false, "kinetic_energy": "S 72%, Sb 28%", "motion": "stretches Sb–S"}, {"frequency_cm-1": 22, "symmetry": "Bu (⊥ b)", "relative_intensity": 1, "raman_active": false, "kinetic_energy": "Sb 51%, S 42%"}, {"frequency_cm-1": 25, "symmetry": "Au (∥ b)", "relative_intensity": 0, "raman_active": false, "kinetic_energy": "Sb 72%, S 23%"}, {"frequency_cm-1": 39, "symmetry": "Bg", "relative_intensity": null, "raman_active": true, "kinetic_energy": "Sb 95%"}, {"frequency_cm-1": 51, "symmetry": "Bu (⊥ b)", "relative_intensity": 10, "raman_active": false, "kinetic_energy": "Sb 73%, S 27%"}, {"frequency_cm-1": 63, "symmetry": "Bu (⊥ b)", "relative_intensity": 25, "raman_active": false, "kinetic_energy": "S 69%, Sb 29%"}, {"frequency_cm-1": 77, "symmetry": "Ag", "relative_intensity": null, "raman_active": true, "kinetic_energy": "Sb 87%"}, {"frequency_cm-1": 78, "symmetry": "Bg", "relative_intensity": null, "raman_active": true, "kinetic_energy": "Sb 100%"}, {"frequency_cm-1": 81, "symmetry": "Au (∥ b)", "relative_intensity": 8, "raman_active": false, "kinetic_energy": "Mn 51%, Sb 31%, S 19%"}, {"frequency_cm-1": 98, "symmetry": "Ag", "relative_intensity": null, "raman_active": true, "kinetic_energy": "Sb 79%, S 21%"}, {"frequency_cm-1": 98, "symmetry": "Bu (⊥ b)", "relative_intensity": 2, "raman_active": false, "kinetic_energy": "Mn 56%, S 28%, Sb 16%"}, {"frequency_cm-1": 106, "symmetry": "Ag", "relative_intensity": null, "raman_active": true, "kinetic_energy": "Sb 90%"}, {"frequency_cm-1": 118, "symmetry": "Au (∥ b)", "relative_intensity": 40, "raman_active": false, "kinetic_energy": "S 59%, Mn 36%", "motion": "stretches Mn–S"}, {"frequency_cm-1": 125, "symmetry": "Bu (⊥ b)", "relative_intensity": 26, "raman_active": false, "kinetic_energy": "Mn 59%, S 38%", "motion": "stretches Mn–S"}, {"frequency_cm-1": 145, "symmetry": "Bu (⊥ b)", "relative_intensity": 25, "raman_active": false, "kinetic_energy": "S 79%, Sb 19%", "motion": "stretches Sb–S"}, {"frequency_cm-1": 155, "symmetry": "Ag", "relative_intensity": null, "raman_active": true, "kinetic_energy": "Sb 82%, S 18%"}, {"frequency_cm-1": 178, "symmetry": "Ag", "relative_intensity": null, "raman_active": true, "kinetic_energy": "S 93%", "motion": "stretches Mn–S"}, {"frequency_cm-1": 181, "symmetry": "Bg", "relative_intensity": null, "raman_active": true, "kinetic_energy": "S 100%"}, {"frequency_cm-1": 187, "symmetry": "Bg", "relative_intensity": null, "raman_active": true, "kinetic_energy": "S 100%", "motion": "stretches Sb–S"}, {"frequency_cm-1": 192, "symmetry": "Bu (⊥ b)", "relative_intensity": 4, "raman_active": false, "kinetic_energy": "S 50%, Sb 28%, Mn 22%"}, {"frequency_cm-1": 209, "symmetry": "Bg", "relative_intensity": null, "raman_active": true, "kinetic_energy": "S 95%", "motion": "stretches Sb–S"}, {"frequency_cm-1": 216, "symmetry": "Ag", "relative_intensity": null, "raman_active": true, "kinetic_energy": "S 84%, Sb 16%", "motion": "stretches Sb–S"}, {"frequency_cm-1": 219, "symmetry": "Au (∥ b)", "relative_intensity": 3, "raman_active": false, "kinetic_energy": "S 97%", "motion": "stretches Sb–S"}, {"frequency_cm-1": 234, "symmetry": "Au (∥ b)", "relative_intensity": 2, "raman_active": false, "kinetic_energy": "S 100%", "motion": "stretches Sb–S"}, {"frequency_cm-1": 250, "symmetry": "Bu (⊥ b)", "relative_intensity": 23, "raman_active": false, "kinetic_energy": "S 82%, Sb 17%", "motion": "stretches Sb–S"}, {"frequency_cm-1": 254, "symmetry": "Ag", "relative_intensity": null, "raman_active": true, "kinetic_energy": "S 85%, Sb 15%", "motion": "stretches Sb–S"}, {"frequency_cm-1": 256, "symmetry": "Bu (⊥ b)", "relative_intensity": 2, "raman_active": false, "kinetic_energy": "S 93%", "motion": "stretches Sb–S"}, {"frequency_cm-1": 264, "symmetry": "Ag", "relative_intensity": null, "raman_active": true, "kinetic_energy": "S 98%", "motion": "stretches Mn–S"}, {"frequency_cm-1": 276, "symmetry": "Bu (⊥ b)", "relative_intensity": 10, "raman_active": false, "kinetic_energy": "S 73%, Mn 22%", "motion": "stretches Mn–S"}, {"frequency_cm-1": 283, "symmetry": "Ag", "relative_intensity": null, "raman_active": true, "kinetic_energy": "S 89%", "motion": "stretches Sb–S"}, {"frequency_cm-1": 296, "symmetry": "Bu (⊥ b)", "relative_intensity": 0, "raman_active": false, "kinetic_energy": "S 78%", "motion": "stretches Sb–S and Mn–S"}, {"frequency_cm-1": 303, "symmetry": "Ag", "relative_intensity": null, "raman_active": true, "kinetic_energy": "S 89%", "motion": "stretches Sb–S"}, {"frequency_cm-1": 323, "symmetry": "Bu (⊥ b)", "relative_intensity": 4, "raman_active": false, "kinetic_energy": "S 81%, Sb 17%", "motion": "stretches Sb–S"}]}}, "ground_state": {"method": "r²SCAN+rVV10", "program": "dft", "energy_above_hull_meV_per_atom": 21, "magnetic_order": "antiferromagnetic"}, "notes_on_the_results": {"notes": ["HSE06 gave no electronic permittivity. The response to a field didn't converge with the k-points of our usual mesh, and no finer one was run. So PBEsol stood in for HSE06, with a U of 3.9 eV on Mn. In our tests PBEsol+U's value was 8 to 34% above HSE06's in seven magnets, and 81% in one with a narrow gap, so it doesn't compare well with another crystal's in HSE06.", "The mode at 75i cm⁻¹ would give the strongest line if its frequency were real. No line or strength counts as a value, since the structure is unstable.", "The Born charges, as means over directions and each element's atoms, are 2.81 for Mn, 5.31 for Sb and −3.44 for S. A line's dipole needn't follow from the mean Born charges, since their principal values run from 1.44 to 4.17 for Mn, from 3.03 to 8.37 for Sb and from −7.66 to −0.94 for S.", "An imaginary frequency means that in r²SCAN+rVV10 the crystal would distort along that vibration. Moving the atoms along the vibration at 75i cm⁻¹ would lower the space group to C2."]}, "run_times": {"this_property": ["r²SCAN+rVV10 finite-difference Γ-point phonons with their ground state (24 atoms, 48 k-points, spin-polarised): 31 min on 16 vCPUs (Intel Xeon).", "r²SCAN+rVV10 single point with Berry-phase polarisation, 37 runs (24 atoms, 90 k-points, spin-polarised): 50 s to 2.5 min each on 16 vCPUs, summing to 64 min.", "HSE06 single point (24 atoms, 18 k-points, spin-polarised): 2.3 min on 16 vCPUs (Intel Xeon).", "HSE06 DFPT permittivity and Born charges with their ground state (24 atoms, 18 k-points, spin-polarised): 1.7 h on 32 vCPUs (Intel Xeon).", "PBEsol+U single point, 2 runs (24 atoms, spin-polarised): 10 s (24 k-points) and 39 s (80 k-points) on 16 vCPUs (AMD EPYC).", "PBEsol+U single point with band energies, 3 runs (24 atoms, 80 k-points, spin-polarised): from 21 s (bands at 30 k-points) to 1.8 min (bands at 146 k-points) on 16 vCPUs, summing to 2.9 min.", "PBEsol+U DFPT permittivity and Born charges with their ground state (24 atoms, 80 k-points, 168-point k-mesh for the density and further k-points of its own for the field's response, spin-polarised): 15 min on 32 vCPUs (Intel Xeon).", "Together these used 89 vCPU-hours."]}}